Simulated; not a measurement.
{"formula": "LiBaNpF8", "space_group": "P1", "property": "magnetic ordering temperature, exchange couplings and magnons", "method": {"name": "r²SCAN+U (U = 1 eV on Np) fit to collinear orders' energies, with a classical Monte Carlo", "program": "The DFT code and UppASD 6.0.2", "known_error": "Our tests had too few crystals with such spins to give its error."}, "notes": ["These values belong to the calculated collinear order, which may well not be the real one, and another order would have others.", "The couplings are from the energies of collinear orders, with the relaxed crystal held. 14 runs were made, in cells of up to 22 atoms. The k-meshes have 30 to 36 points.", "The Curie–Weiss temperature is much rougher than an ordering temperature, and can have the wrong sign where couplings compete.", "With the same couplings, quantum spins S would have mean-field and Curie–Weiss temperatures (S + 1)/S times as large as these classical ones.", "With a U the couplings and magnons may still be too strong. Classical spins order too low, which can hide that in the temperature.", "The remaining notes are on the crystal's structure and ground state.", "The ground state's moments on neptunium are the spins alone, without the orbital moments that spin–orbit coupling brings. The real moments on neptunium, and their order, may be quite different, or they may vanish.", "An order of f orbitals can distort a crystal far more here than it really does.", "With spin–orbit coupling a gap in r²SCAN+U is usually too narrow, so it needn't be nearer the real one than the gap without.", "r²SCAN+U can choose the wrong magnetic order, or give one to a crystal that really has none."], "caution": "The crystal's structure or ground state is in some doubt; see the notes after the results.", "values": {"curie_temperature_K": null}, "structure": {"cell": {"a": 5.268, "b": 5.589, "c": 6.524, "alpha": 107.86, "beta": 100.02, "gamma": 102.72}, "sites": [["Li", "1a", 0, 0, 0], ["Ba", "1a", 0.7362, 0.2845, 0.4677], ["Np", "1a", 0.3353, 0.5669, 0.0389], ["F", "1a", 0.0013, 0.204, 0.8177], ["F", "1a", 0.0549, 0.6889, 0.8245], ["F", "1a", 0.1074, 0.3825, 0.2285], ["F", "1a", 0.2453, 0.925, 0.2289], ["F", "1a", 0.4165, 0.4456, 0.7104], ["F", "1a", 0.5323, 0.2863, 0.0448], ["F", "1a", 0.611, 0.7124, 0.3782], ["F", "1a", 0.6785, 0.87, 0.0601]], "relaxed_in": "r²SCAN+U (U = 1 eV on Np)", "starting_structure": "a calculated one, made by putting other elements into a structure from the Materials Project or the Crystallography Open Database and relaxing it with the learned potential PET-OMat"}, "ground_state": {"method": "r²SCAN+U", "program": "dft", "energy_above_hull_meV_per_atom": 9, "magnetic_order": "ferromagnetic", "kind_of_order_is_decided_in_this_method": false}, "notes_on_the_results": {"notes": ["Because of the f moments of Np, none of the figures below is given as a value.", "They are fitted to E = −Σ J e·e over pairs of unit vectors, so a positive J favours parallel spins. There are 7 couplings, out to 7.6 Å, which take in those of longer bonds. They have as many terms as there are energies, so nothing tests the fit. The spins are Np 2.0 μB, by the orders' net moments. Spin–orbit coupling is left out, and the functional describes the f moments of Np badly, so what follows may be far from the truth.", "The chief couplings in meV, each with the first atom's number of such neighbours: Np–Np +0.01 (2 at 5.27 Å), +0.04 (2 at 5.59 Å), +0.01 (2 at 6.52 Å), +0.03 (2 at 6.78 Å), 0.00 (2 at 7.17 Å), 0.00 (2 at 7.37 Å), 0.00 (2 at 7.64 Å).", "All of one atom's couplings add up to: Np +0.17 meV.", "In the model this order is stable against every small turn, so no spiral, canting or other order lies lower.", "In a classical Monte Carlo (UppASD) it orders at 0.45 K, against 0.65 K in mean field. The Curie–Weiss temperature is +0.65 K for these classical spins.", "Magnons, by UppASD's linear spin-wave theory without anisotropy: their band is 0.28 meV wide, and the stiffness D of ħω = Dq² is 0.80 meV Å², the geometric mean of three principal values that run from 0.32 to 2.0. That is an exchange stiffness A of 0.00 pJ/m.", "The remaining notes are on the crystal's structure and ground state.", "The crystal's relaxation moved far from the starting structure.", "The crystal's relaxation began in space group I-4 with 11 atoms in the primitive cell, and didn't keep that symmetry.", "The magnetic order is undecided, since the lowest states are too close to rank with confidence."]}, "run_times": {"this_property": ["r²SCAN+U single point, 14 runs (22 atoms, spin-polarised): from 23 s (32 k-points) to 65 s (30 k-points) on 16 vCPUs, summing to 11 min.", "UppASD, classical Heisenberg Monte Carlo temperature scan with the model's ground state and spin waves (1 spin and 7 couplings per cell, supercells of some thousands of spins): 20 s on 16 vCPUs (AMD EPYC).", "Together these used 2.9 vCPU-hours."]}}